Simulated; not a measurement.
{"formula": "Cr2Ni9Sb", "space_group": "P4/mmm", "property": "orbital make-up of the electronic states", "method": {"name": "r²SCAN, with Löwdin's projections of the states", "program": "our DFT code", "known_error": "In our tests on 61 crystals, our DFT code and VASP agreed within 0.05 eV on a centre and 1 point on a share nine times in ten, but another choice of orbitals often changes a share by 10 to 60% of itself, and typically moves a centre by 0.1 eV, or by 0.3 for an early metal's d and 0.7 for a metal's p."}, "notes": ["Our DFT code projects the states on free atoms' orbitals, made orthogonal by Löwdin's method, and our own script averages over energy, so counts and shares are approximate.", "A shell's centre is the mean energy of the middle 80% of its filled states, over all its element's atoms, and its marks are the means around their 10% and 90% points. Its count includes its share of the bonds, so a formally empty shell has one too.", "Energies are from the Fermi level, and states are counted down to −12 eV, or −17 for Cr 3d, Sb 5s and Sb 5p. A shell may have gaps between its marks, so its centre is a mean and needn't be a level. Weight in a distant band can pull a mark far out, and the centre too.", "Densities of states are of both spins, and are converged to about 5%, except beside narrow peaks and in dips. Those at the Fermi level are averaged over about 0.1 eV, so beside a steep edge they take in its tail.", "The rest of the states lies in shells that aren't named, such as most elements' outer s, or in no orbital, as between the atoms. Most metals' empty p shells aren't projected on, so their neighbours' counts and shares take in part of that weight.", "These states are calculated without spin–orbit coupling, which would split Sb 5p.", "The remaining notes are on the crystal's structure and ground state.", "r²SCAN puts the magnetic metals Cr, Fe and Co too low in energy beside many of their compounds, so one that has been made can seem unstable, most of all where that element is among its competing phases.", "r²SCAN can give a metal moments that are too large, or that the real one lacks, and can choose the wrong order."], "structure": {"cell": {"a": 3.595, "c": 10.692}, "sites": [["Cr", "2g", 0, 0, 0.3399], ["Ni", "1c", 0.5, 0.5, 0], ["Ni", "2e", 0, 0.5, 0.5], ["Ni", "2h", 0.5, 0.5, 0.3379], ["Ni", "4i", 0, 0.5, 0.1766], ["Sb", "1a", 0, 0, 0]], "relaxed_in": "r²SCAN", "starting_structure": "a calculated one from the Alexandria database"}, "values": {"filled_shells": {"Cr 3d": {"electrons_per_atom": 5.1, "centre_eV": -2.33, "lower_mark_eV": -4.4, "upper_mark_eV": -0.4}, "Ni 3d": {"electrons_per_atom": 8.9, "centre_eV": -2.04, "lower_mark_eV": -3.8, "upper_mark_eV": -0.6}, "Sb 5s": {"electrons_per_atom": 1.6, "centre_eV": -11.06, "lower_mark_eV": -12.9, "upper_mark_eV": -4.4}, "Sb 5p": {"electrons_per_atom": 3.6, "centre_eV": -5.48, "lower_mark_eV": -7.7, "upper_mark_eV": -2.2}}, "states_at_the_fermi_level_per_eV_per_atom": 0.84, "mean_states_per_eV_per_atom_in_ranges_from_the_fermi_level": {"−1.5 to 0 eV": 1.87, "−0.3 to 0 eV": 1.41, "0 to 0.3 eV": 0.71, "0 to 1.5 eV": 0.6}, "shares_at_the_fermi_level_percent": {"Ni 3d": 70, "Cr 3d": 22, "Sb 5p": 3, "the rest": 5}, "states_at_the_fermi_level_per_eV_per_atom_of_its_element": {"Cr 3d": 1.13, "Ni 3d": 0.78, "Sb 5s": 0.025, "Sb 5p": 0.29}}, "ground_state": {"method": "r²SCAN", "program": "our DFT code", "energy_above_hull_meV_per_atom": 33, "magnetic_order": "ferromagnetic"}, "notes_on_the_results": {"notes": ["Within 1.5 eV of the Fermi level the density of states, per eV and atom and averaged over about 0.1 eV, is highest (2.93) at −1.35 eV. Within 1.5 eV of the Fermi level it is lowest (0.31) at +0.95 eV."]}, "run_times": {"this_property": ["Our DFT code, r²SCAN single point with density of states (12 atoms, 400 k-points, 1,944-point k-mesh for the density of states, spin-polarised): 56 s on 16 vCPUs (AMD EPYC)."]}}